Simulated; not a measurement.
{"formula": "Ag3SnSe2S2", "space_group": "C2", "property": "surface energy and work function", "of": {"face": "(0 0 1)", "termination": "half a plane of Ag, with Se at 0.65 Å beneath it as cut"}, "method": {"name": "r²SCAN+rVV10 on a slab", "program": "dft", "known_error": "In our r²SCAN tests, work functions were 0.2 eV too low on average and up to 0.7 (37 faces of 16 crystals), and five elements' mean surface energies within 21% of measurement; compounds' are untested."}, "notes": ["The surface stress is rough: in our test on one face of a metal, it went from 0.8 to 1.9 N/m with the mesh and the thickness.", "The cut leaves half of one plane on each side, and a face that ends in a whole plane can have very different values.", "The cut breaks 7.9 Ag–Se (2.61 to 2.62 Å) and 2.6 Ag–S (2.50 Å) bonds per nm², for the two new faces together.", "The slab is bare and stoichiometric. A learned potential (PET-OMat) chose its cut and starting positions, from which r²SCAN+rVV10 relaxed it. A reconstruction may have been missed, and no other thickness was tried.", "The values leave out spin–orbit coupling."], "caution": "Some of these results are doubtful; see the notes after them.", "values": {"surface_energy_J_per_m2": 0.45, "work_function_eV": 5.85, "tensile_surface_stress_averaged_over_directions_N_per_m": 0.2, "outer_atoms_move_out_from_slab_middle_A": {"Ag": -1.11}}, "structure": {"cell": {"a": 13.087, "b": 5.824, "c": 5.854, "beta": 116.39}, "sites": [["Ag", "2a", 0, 0, 0], ["Ag", "4c", 0.2497, 0.0133, 0.7213], ["Sn", "2b", 0, 0.5169, 0.5], ["Se", "4c", 0.1281, 0.266, 0.8755], ["S", "4c", 0.1193, 0.7558, 0.3771]], "relaxed_in": "r²SCAN+rVV10", "starting_structure": "a calculated one from the Open Quantum Materials Database", "slab": {"atoms": 48, "thickness_A": 15.7, "surface_cell": {"a": 5.82, "b": 13.09, "gamma": 90.0}}}, "ground_state": {"method": "r²SCAN+rVV10", "program": "dft", "energy_above_hull_meV_per_atom": 63, "magnetic_order": "none"}, "notes_on_the_results": {"notes": ["Relaxing moves Ag atoms by up to 1.3 Å, so the values are of a face that has rearranged, and may no longer end as it was cut.", "Another cut of this face gives 0.44 J/m², as the mean of its two sides.", "Another cut of this face gives 0.45 J/m², as the mean of its two sides."]}, "run_times": {"this_property": ["The learned potential PET-OMat, first guess at the structure, which DFT may not use (8 atoms): 11 s on 4 vCPUs (AMD EPYC).", "The learned potential PET-OMat, screening and relaxations of candidate slabs, 3 runs (at most 112 atoms): from 67 s (1 face) to 7.2 min (15 faces) on 16 vCPUs (AMD EPYC), summing to 10 min.", "r²SCAN+rVV10 relaxation in a fixed cell, 7 runs (cell with vacuum): from 73 s (24 atoms, 49 k-points, 6 steps) to 4.3 min (48 atoms, 24 k-points, 7 steps) on 16 vCPUs (AMD EPYC), summing to 18 min.", "r²SCAN+rVV10 single point, 14 runs: from 22 s (8 atoms, 1,040 k-points) to 3.2 min (48 atoms, 40 k-points, cell with vacuum) on 16 vCPUs, summing to 22 min.", "Together these used 13 vCPU-hours.", "These runs were for 7 cuts of its faces together."]}}